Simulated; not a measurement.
{"formula": "C14H6Cl2F4N6", "space_group": "P2_1/c", "property": "Bader charges", "method": {"name": "r²SCAN+rVV10, with Bader's analysis of the density", "program": "our DFT code", "known_error": "In our tests on over 100 crystals, our DFT code's and VASP's mean charges of an element differed by 0.01 e in the median, and by about 0.3 e at most, in perchlorates, where our DFT code's match a calculation with all the electrons."}, "notes": ["Sites are numbered by element in the order of the structure's list, and are given only where an element's atoms differ by 0.05 e or more.", "A Bader charge is not an oxidation state: in a salt it's usually smaller, and in an alloy it also counts how the atoms share the space.", "Our own script averages the atoms' charges, and gives any maximum of the density on a bond between two like atoms of a non-metal or metalloid to those atoms.", "The remaining notes are on the crystal's structure and ground state.", "In a crystal of molecules, the gap in r²SCAN+rVV10 was typically 35 to 45% narrower than by G₀W₀ in our tests."], "values": {"mean_charges_e": {"C": 0.52, "H": 0.27, "N": -0.97, "Cl": -0.2, "F": -0.67}, "charges_of_unlike_sites_e": {"C1": 0.45, "C2": 0.53, "C3": 0.61, "C4": 0.73, "C5": 0.68, "C6": 0.6, "C7": 0.06, "H1": 0.52, "H2": 0.18, "H3": 0.11, "N1": -1.32, "N2": -0.87, "N3": -0.72}, "mean_basin_volumes_Å3": {"C": 8.5, "H": 4.3, "N": 13.7, "Cl": 29.2, "F": 15.0}}, "structure": {"cell": {"a": 7.088, "b": 12.457, "c": 10.626, "beta": 130.68}, "sites": [["C", "4e", 0.0326, 0.2233, 0.3751], ["C", "4e", 0.077, 0.6732, 0.0688], ["C", "4e", 0.2437, 0.0062, 0.8894], ["C", "4e", 0.2519, 0.0963, 0.68], ["C", "4e", 0.3345, 0.688, 0.2018], ["C", "4e", 0.3694, 0.5413, 0.5425], ["C", "4e", 0.3703, 0.0494, 0.8408], ["H", "4e", 0.1344, 0.6905, 0.846], ["H", "4e", 0.2262, 0.2368, 0.4365], ["H", "4e", 0.3711, 0.1066, 0.6494], ["N", "4e", 0.0219, 0.1253, 0.5794], ["N", "4e", 0.154, 0.7391, 0.7768], ["N", "4e", 0.3819, 0.7403, 0.328], ["Cl", "4e", 0.4305, 0.144, 0.2913], ["F", "4e", 0.0041, 0.5058, 0.7143], ["F", "4e", 0.2346, 0.5825, 0.5777]], "relaxed_in": "r²SCAN+rVV10", "starting_structure": "a measured one from the Crystallography Open Database"}, "ground_state": {"method": "r²SCAN+rVV10", "program": "our DFT code", "energy_above_hull_meV_per_atom": 345, "magnetic_order": "none"}, "notes_on_the_results": {"notes": ["The basins leave out 3% of the cell, where the density is under 0.001 electrons per bohr³.", "The remaining notes are on the crystal's structure and ground state.", "Its volume ends 6% smaller than in the measured structure from which it began. The calculation leaves out thermal and zero-point expansion."]}, "run_times": {"this_property": ["Our DFT code, r²SCAN+rVV10 single point with Bader charges (64 atoms, 60 k-points): 48 s on 16 vCPUs (Intel Xeon)."]}}